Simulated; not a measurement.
{"formula": "K2AgMgF6", "space_group": "P4/mmm", "property": "a calculation that gave no result", "of": {"calculation": "a fit to the energies of spin orders", "settings": {"transition": "Néel"}}, "method": {"name": "a fit to the energies of spin orders, for the crystal as relaxed in r²SCAN", "program": "The DFT code for the ground state"}, "notes": ["The remaining notes are on the crystal's structure and ground state.", "r²SCAN can choose the wrong magnetic order, or give one to a crystal that really has none."], "caution": "The crystal's structure or ground state is in some doubt; see the notes after the results.", "structure": {"cell": {"a": 4.104, "c": 8.66}, "sites": [["K", "2g", 0, 0, 0.2718], ["Ag", "1c", 0.5, 0.5, 0], ["Mg", "1d", 0.5, 0.5, 0.5], ["F", "2e", 0, 0.5, 0.5], ["F", "2f", 0, 0.5, 0], ["F", "2h", 0.5, 0.5, 0.2754]], "relaxed_in": "r²SCAN", "starting_structure": "a calculated one, made by putting other elements into a structure from the Materials Project or the Crystallography Open Database and relaxing it with the learned potential PET-OMat"}, "ground_state": {"method": "r²SCAN", "program": "dft", "energy_above_hull_meV_per_atom": 29, "magnetic_order": "antiferromagnetic"}, "notes_on_the_results": {"notes": ["The calculation in r²SCAN gave no ordering temperature. The couplings were to be fitted to the energies of collinear orders. 14 runs were made, in cells of up to 40 atoms, of which 10 are left out, for moments that changed their sizes or directions. The k-meshes have 36 to 75 points. That leaves too few to fix the couplings, so there are no values. Spins that turn over or change size with their order don't follow a Heisenberg model.", "The remaining notes are on the crystal's structure and ground state.", "In r²SCAN, a gap as narrow as this crystal's is often half the real one, or less."]}, "run_times": {"this_calculation": ["r²SCAN single point, 18 runs (20 atoms, spin-polarised): from 22 s to 44 s (both of those: 64 k-points) on 4 vCPUs (Intel Xeon), summing to 9.3 min.", "r²SCAN single point, 8 runs (40 atoms, spin-polarised): from 7 s (32 k-points) to 29 s (36 k-points) on 16 vCPUs, summing to 2.4 min.", "Together these used 76 vCPU-minutes."]}}